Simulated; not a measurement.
{"formula": "YCd4O(BO3)3", "space_group": "Cm", "property": "relaxed structure and ground state", "method": {"name": "revPBE", "program": "dft", "in_general": "The crystal is relaxed with density functional theory in a plane-wave PAW code, using revPBE, a GGA functional, with spin. DFT starts from a learned potential's guess (PET-MAD or PET-OMat) where that lies near the starting structure, and from the starting structure too where the guess goes far. A few collinear magnetic orders are tried wherever a moment survives, and the relaxation keeps the starting symmetry unless such an order lowers it. All this is at 0 K, for perfectly ordered crystals, without zero-point energy, spin–orbit coupling, a Hubbard U or long-range dispersion forces."}, "structure": {"cell": {"a": 8.091, "b": 16.105, "c": 3.556, "beta": 100.56}, "sites": [["Y", "2a", 0.0039, 0, 0.0051], ["Cd", "4b", 0.1435, 0.3883, 0.3285], ["Cd", "4b", 0.2647, 0.1828, 0.6417], ["B", "2a", 0.3705, 0, 0.7036], ["B", "4b", 0.45, 0.3031, 0.0834], ["O", "2a", 0.1964, 0, 0.6006], ["O", "2a", 0.8294, 0, 0.4277], ["O", "4b", 0.0847, 0.1417, 0.0833], ["O", "4b", 0.2904, 0.3234, 0.8843], ["O", "4b", 0.4567, 0.0752, 0.7551], ["O", "4b", 0.4721, 0.2299, 0.29]], "relaxed_in": "revPBE", "starting_structure": "a measured one from the Crystallography Open Database", "before_relaxation": {"space_group": "Cm", "cell": {"a": 7.963, "b": 15.793, "c": 3.471, "beta": 100.09}, "sites": [["Y", "2a", 0, 0, 0], ["Cd", "4b", 0.1462, 0.388, 0.3361], ["Cd", "4b", 0.2625, 0.1785, 0.6401], ["B", "2a", 0.374, 0, 0.7052], ["B", "4b", 0.449, 0.302, 0.0752], ["O", "2a", 0.2026, 0, 0.5902], ["O", "2a", 0.8226, 0, 0.4242], ["O", "4b", 0.0844, 0.1422, 0.0782], ["O", "4b", 0.2881, 0.3209, 0.8862], ["O", "4b", 0.4615, 0.0763, 0.7642], ["O", "4b", 0.4723, 0.2302, 0.3012]]}}, "values": {"volume_Å3_per_atom": 12.65, "density_g_per_cm3": 5.33, "formation_energy_eV_per_atom": -1.893, "band_gap_eV": 1.98, "least_direct_gap_eV": 2.08, "magnetic_order": "none"}, "measured": ["Measured at an unlisted temperature: a = 7.963 Å, b = 15.793 Å, c = 3.471 Å and β = 100.09° (Zou et al., Journal of Materials Chemistry, 2012; COD 7208620). The relaxed volume is 6.0% larger. In the measured cell, the relaxed fractional coordinates put every atom within 0.08 Å of its measured place."], "notes_on_the_results": {"notes": ["Relaxed YCd₄O(BO₃)₃: space group Cm, 18 atoms in the primitive cell, 12.65 Å³ per atom, 5.33 g/cm³", "Neighbours: Y has 6 O at 2.24 to 2.39 Å [YO₆ octahedron, angles 77 to 104°]. Cd1 has 6 O at 2.33 to 2.40 Å [CdO₆ octahedron, angles 79 to 103°]. Cd2 has 7 O at 2.31 to 2.84 Å [1 more O at 2.99 Å]. B1 and B2 have 3 O at 1.38 to 1.41 Å. O1 has 1 B at 1.39 Å and 2 Y at 2.31 and 2.39 Å. O2 has 2 Y at 2.24 and 2.27 Å and 2 Cd at 2.33 Å. O3 has 1 B at 1.41 Å, 2 Cd at 2.33 and 2.42 Å and 1 Y at 2.38 Å. O4 and O5 have 1 B at 1.39 Å and 3 Cd at 2.31 to 2.42 Å. O6 has 1 B at 1.38 Å and 4 Cd (2 at 2.34 to 2.39 and 2 at 2.70 to 2.84 Å). The shortest Cd–B distance is 2.76 Å, Y–Y 3.56 Å, Cd–Cd 3.56 Å and Y–Cd 3.78 Å.", "Formation energy: −1.893 eV per atom, from hcp Y (space group P6_3/mmc), hcp Cd (space group P6_3/mmc), α-rhombohedral B (space group R-3m) and O₂ molecules.", "Magnetism: no moments survive from a start with parallel spins.", "Band gap (revPBE): 1.98 eV, indirect, from the zone-boundary point k = (0, 1, 0) to Γ. The least direct gap is 2.08 eV, at Γ. Here k is in the reciprocal axes of the conventional cell."]}, "run_times": {"this_calculation": ["revPBE single point, 2 runs (18 atoms): 24 s (48 k-points, spin-polarised) and 32 s (192 k-points) on 4 vCPUs (Intel Xeon).", "revPBE relaxation (18 atoms, 48 k-points, 8 steps): 25 s on 4 vCPUs (Intel Xeon).", "revPBE single point with band energies (18 atoms, 48 k-points, bands at 94 k-points): 32 s on 16 vCPUs (Intel Xeon).", "revPBE single point with band energies, 2 runs (18 atoms, 48 k-points): 11 s (bands at 20 k-points) and 18 s (bands at 15 k-points) on 4 vCPUs (Intel Xeon).", "Together these used 16 vCPU-minutes."]}}